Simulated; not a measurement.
{"formula": "Ba3InIr2O9", "space_group": "P6_3/mmc", "property": "altermagnetism and spin splitting", "method": {"name": "r²SCAN", "program": "dft", "known_error": "Its classing of a given order agreed with a second analysis for all 137 antiferromagnets in our tests, so it is as sure as the calculated order and structure."}, "notes": ["These values belong to the calculated collinear order, which may well not be the real one, and another order would have others.", "The values leave out spin–orbit coupling.", "The remaining notes are on the crystal's structure and ground state.", "Without a U, r²SCAN can turn an insulating oxide or halide with moments into a metal.", "r²SCAN can give a metal moments that are too large, or that the real one lacks, and can choose the wrong order."], "caution": "The crystal's structure or ground state is in some doubt; see the notes after the results.", "values": {"is_altermagnet": false, "largest_spin_moment_within_a_sphere_μB": 0.16}, "structure": {"cell": {"a": 5.827, "c": 14.366}, "sites": [["Ba", "2b", 0, 0, 0.25], ["Ba", "4f", "1/3", "2/3", 0.0876], ["In", "2a", 0, 0, 0], ["Ir", "4f", "1/3", "2/3", 0.6637], ["O", "6h", 0.5088, 0.0176, 0.25], ["O", "12k", 0.1736, 0.3472, 0.5845]], "relaxed_in": "r²SCAN", "starting_structure": "a calculated one from the Materials Project"}, "ground_state": {"method": "r²SCAN", "program": "dft", "energy_above_hull_meV_per_atom": 0, "magnetic_order": "antiferromagnetic", "kind_of_order_is_decided_in_this_method": false}, "notes_on_the_results": {"notes": ["In the calculated order, spins are parallel out to 2.48 Å, and opposed in all of the Ir–Ir pairs at 5.78 Å and in none at 5.83 Å. The real crystal's pattern can be another.", "It isn't an altermagnet, since an inversion takes one spin's atoms to the other's, which makes the two spins' bands the same at every k-point. None of the orders that were searched is one.", "The remaining notes are on the crystal's structure and ground state.", "The magnetic order is undecided, since the lowest states are too close to rank with confidence."]}}